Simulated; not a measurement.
{"formula": "KGdZnTe3", "space_group": "Cmcm", "property": "magnetic ordering temperature, exchange couplings and magnons", "method": {"name": "r²SCAN+rVV10 fit to collinear orders' energies, with a classical Monte Carlo", "program": "The DFT code and UppASD 6.0.2", "known_error": "Our tests had too few crystals with such spins to give its error."}, "notes": ["These values belong to the calculated collinear order, which may well not be the real one, and another order would have others.", "The couplings are from the energies of collinear orders, with the relaxed crystal held. 17 runs were made, in cells of up to 36 atoms. The k-meshes have 36 to 96 points.", "The Curie–Weiss temperature is much rougher than an ordering temperature, and can have the wrong sign where couplings compete.", "A coupling's neighbours are the number of such pairs that an atom of its first site has, on average.", "With the same couplings, quantum spins S would have mean-field and Curie–Weiss temperatures (S + 1)/S times as large as these classical ones.", "The model leaves out the spins' dipolar energy, which matters where they order at a few kelvin.", "The values leave out spin–orbit coupling.", "The remaining notes are on the crystal's structure and ground state.", "The gap in r²SCAN+rVV10 is typically 20 to 30% too narrow, by our tests.", "With spin–orbit coupling a gap in r²SCAN+rVV10 is usually too narrow, so it needn't be nearer the real one than the gap without.", "r²SCAN+rVV10 can choose the wrong magnetic order, or give one to a crystal that really has none."], "caution": "Some of these results are doubtful; see the notes after them.", "structure": {"cell": {"a": 4.381, "b": 15.376, "c": 11.669}, "sites": [["K", "4c", 0, 0.2493, 0.25], ["Gd", "4a", 0, 0, 0], ["Zn", "4c", 0, 0.5367, 0.25], ["Te", "4c", 0, 0.9296, 0.25], ["Te", "8f", 0, 0.3663, 0.564]], "relaxed_in": "r²SCAN+rVV10", "starting_structure": "a calculated one, made by putting other elements into a structure from the Materials Project or the Crystallography Open Database and relaxing it with the learned potential PET-OMat"}, "values": {"neel_temperature_K": null, "mean_field_temperature_K": null, "curie_weiss_temperature_K": -6.5, "model_keeps_the_order": null, "magnon_bandwidth_meV": null, "mean_spins_with_what_they_induce_μB": {"Gd": 7.0}, "chief_couplings": [{"pair": "Gd–Gd", "distance_Å": 4.38, "neighbours": 2, "spins": "opposed", "J_meV": -0.22}, {"pair": "Gd–Gd", "distance_Å": 5.83, "neighbours": 2, "spins": "opposed", "J_meV": -0.57}, {"pair": "Gd–Gd", "distance_Å": 7.3, "neighbours": 4, "spins": "parallel", "J_meV": 0.02}, {"pair": "Gd–Gd", "distance_Å": 7.99, "neighbours": 4, "spins": "half opposed", "J_meV": -0.01}, {"pair": "Gd–Gd", "distance_Å": 8.76, "neighbours": 2, "spins": "parallel", "J_meV": -0.08}]}, "ground_state": {"method": "r²SCAN+rVV10", "program": "dft", "energy_above_hull_meV_per_atom": 15, "magnetic_order": "antiferromagnetic"}, "notes_on_the_results": {"notes": ["They are fitted to E = −Σ J e·e over pairs of unit vectors, so a positive J favours parallel spins. There are 5 couplings, out to 8.8 Å, which take in those of longer bonds. The fit misses the energies by 0.00 meV per spin, where those energies span 1.6 meV per spin.", "All of one atom's couplings add up to: Gd +1.50 meV. In such a sum each counts as positive where it favours this order. In the model, parallel spins lie 1.6 meV per spin above this order, with the structure held.", "Cooled in UppASD, the model ends in a spiral or canted state, 0.01 meV per spin below this order. That gain is 1.1% of the cooled state's energy. In that state the Gd–Gd pairs at 4.38 Å that are opposed in this order have a mean cosine of −0.81, and the Gd–Gd pairs at 8.76 Å that are parallel in this order have a mean cosine of +0.31. The gain is under twice what the fit misses its own energies by, so it doesn't show which state is really lower.", "In a classical Monte Carlo (UppASD) the cooled state orders at 1.7 K, against 5.9 K in mean field. Since that state isn't the collinear order that was calculated, neither of its temperatures is given as a value. In one direction its order has next to no stiffness, since its layers or chains are hardly coupled or since couplings cancel, and a lone layer or chain of such spins never quite orders. So the Monte Carlo's figure is only an estimate: the temperature at which the order spreads across the finite sample that was simulated, or across one of its layers. Whether and where the real crystal orders would depend on its anisotropy and on quantum fluctuations, which are left out.", "The remaining notes are on the crystal's structure and ground state.", "The ground state's band edges weren't searched for again with spin–orbit coupling, so its gap with that may be too wide."]}, "run_times": {"this_property": ["r²SCAN+rVV10 single point, 12 runs (spin-polarised): from 84 s to 3.5 min (both of those: 24 atoms, 48 k-points) on 4 vCPUs (Intel Xeon), summing to 26 min.", "r²SCAN+rVV10 single point, 5 runs (36 atoms, 36 k-points, spin-polarised): 51 s to 3.8 min each on 16 vCPUs (Intel Xeon), summing to 12 min.", "UppASD, classical Heisenberg Monte Carlo temperature scan with the model's ground state (4 spins and 28 couplings per cell, supercells of some thousands of spins): 94 s on 16 vCPUs (AMD EPYC).", "Together these used 5.3 vCPU-hours."]}}